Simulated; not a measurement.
{"formula": "MgPd6In8", "space_group": "R-3", "property": "Bader charges", "method": {"name": "r²SCAN, with Bader's analysis of the density", "program": "our DFT code", "known_error": "In our tests on over 100 crystals, our DFT code's and VASP's mean charges of an element differed by 0.01 e in the median, and by about 0.3 e at most, in perchlorates, where our DFT code's match a calculation with all the electrons."}, "notes": ["Sites are numbered by element in the order of the structure's list, and are given only where an element's atoms differ by 0.05 e or more.", "A Bader charge is not an oxidation state: in a salt it's usually smaller, and in an alloy it also counts how the atoms share the space.", "Our own script averages the atoms' charges, and gives any maximum of the density on a bond between two like atoms of a non-metal or metalloid to those atoms.", "Electrons between the atoms, as in an electride, count as an atom's unless the density has a maximum there."], "structure": {"cell": {"a": 7.866, "c": 16.595}, "sites": [["Mg", "3a", 0, 0, 0], ["Pd", "18f", 0.0001, 0.3337, 0.6172], ["In", "6c", 0, 0, 0.3324], ["In", "18f", 0.0035, 0.3258, 0.118]], "relaxed_in": "r²SCAN", "starting_structure": "a calculated one from the Alexandria database"}, "values": {"mean_charges_e": {"Mg": 1.59, "Pd": -0.88, "In": 0.46}, "charges_of_unlike_sites_e": {"In1": 0.58, "In2": 0.42}, "mean_basin_volumes_Å3": {"Mg": 6.2, "Pd": 21.1, "In": 20.4}}, "ground_state": {"method": "r²SCAN", "program": "our DFT code", "energy_above_hull_meV_per_atom": 0, "magnetic_order": "none"}, "run_times": {"this_property": ["Our DFT code, r²SCAN single point with Bader charges (15 atoms, 324 k-points): 18 s on 16 vCPUs (AMD EPYC)."]}}